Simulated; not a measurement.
{"formula": "Ca3Pm2UAs6", "space_group": "C2/m", "property": "relaxed structure and formation energy", "method": {"name": "r²SCAN+rVV10", "program": "our DFT code", "known_error": "On compounds of Pa to Cm in our tests, with or without rVV10, it missed over 50 measured formation enthalpies by 0.07 to 0.08 eV per atom and 147 volumes by 2.2% on average. Its competing phases and elements may have used any of our builds. Put on one zero, their energies agreed within 0.13 meV per atom in nine of ten, but about one magnetic run in fifty ended in another state."}, "notes": ["A learned potential took the relaxation's first steps, and DFT finished it. No distortion of lower symmetry was looked for, except any that an order of spins or orbitals brings, so the crystal may be unstable against one.", "The values with spin–orbit coupling rest on a further run, with no atom moved. All the others leave it out. With Pa to Cm we haven't tested the coupling's effect on the formation energy against measurement, and it can differ much between functionals and between programs.", "The hull is built from a list of measured and predicted phases of these elements, in the same method. Most of those were relaxed by a learned potential and then loosely by DFT, which in a few left the potential's cell as it was.", "The density takes Pm's mass number as 145.", "A label such as Ca1 counts that element's sites, in the structure's order.", "Our list of phases has no other structure of this formula, so none was compared.", "Pm is calculated as trivalent, with its 4f electrons held in the core, so their moment and levels are left out. Its PAW file is pslibrary's, regenerated with an added f projector that was set by agreement with VASP.", "Holding 4f in the core leaves false steps in formation energy from one lanthanide to the next. The energy above the hull mostly cancels these steps. A frozen 4f shell overstates the lanthanides' contraction. In our r²SCAN tests against measured cells, insulators' volumes were typically 2% too large with Pr or Nd and 1 to 2% too small with Dy to Tm, against 0.5% too large with Y, La or Lu.", "In our tests on compounds of Th, Pa and U, spin–orbit coupling's change in the formation energy was up to 0.08 eV per atom more positive in VASP than in our DFT code.", "With spin–orbit coupling a gap in r²SCAN+rVV10 is usually too narrow, so it needn't be nearer the real one than the gap without.", "Its values with spin–orbit coupling are our DFT code's without it, plus the changes that VASP finds in r²SCAN, since our DFT code can't add it with our PAW files that hold 4f electrons in the core."], "caution": "Some of these results are doubtful; see the notes after them.", "structure": {"cell": {"a": 7.254, "b": 12.553, "c": 7.236, "beta": 109.58}, "sites": [["Ca", "2a", 0, 0, 0], ["Ca", "4g", 0, 0.329, 0], ["Pm", "4h", 0, 0.166, 0.5], ["U", "2d", 0, 0.5, 0.5], ["As", "4i", 0.2662, 0, 0.7336], ["As", "8j", 0.2354, 0.3428, 0.7357]], "relaxed_in": "r²SCAN+rVV10", "before_relaxation": {"source": "a calculated one from the Alexandria database", "space_group": "C2/m", "cell": {"a": 7.306, "b": 12.649, "c": 7.286, "beta": 109.63}, "sites": [["Ca", "2a", 0, 0, 0], ["Ca", "4g", 0, 0.3289, 0], ["Pm", "4h", 0, 0.1661, 0.5], ["U", "2d", 0, 0.5, 0.5], ["As", "4i", 0.2656, 0, 0.7329], ["As", "8j", 0.235, 0.3428, 0.7347]]}}, "values": {"formation_energy_eV_per_atom": -1.436, "energy_above_hull_meV_per_atom": 40, "band_gap_eV": 0.6, "gap_is_direct": true, "least_direct_gap_eV": 0.6, "density_g_per_cm3": 5.87, "volume_Å3_per_atom": 25.87, "magnetic_order_without_4f_moments": "none", "formation_energy_with_spin_orbit_eV_per_atom": -1.438, "band_gap_with_spin_orbit_eV": 0.49, "least_direct_gap_with_spin_orbit_eV": 0.51, "dimensions_of_bonding": 3, "is_polar": false, "nearest_neighbours_Å": {"U–As": 2.77, "Ca–As": 2.96, "Pm–As": 2.96}, "neighbours": {"Ca1": "6 As (4 at 2.96 and 2 at 3.15 Å) [CaAs₆ octahedron, angles 84 to 96°]", "Ca2": "6 As (2 at 2.96, 2 at 3.00 and 2 at 3.09 Å) [CaAs₆ octahedron, angles 82 to 94°]", "Pm": "6 As (2 at 2.96 and 4 at 2.97 Å) [PmAs₆ octahedron, angles 83 to 94°]", "U": "6 As (2 at 2.77 and 4 at 2.79 Å) [UAs₆ octahedron]", "As1": "1 U at 2.77 Å, 2 Pm at 2.96 Å and 3 Ca (2 at 3.00 and 1 at 3.15 Å)", "As2": "1 U at 2.79 Å, 3 Ca (2 at 2.96 and 1 at 3.09 Å) and 2 Pm at 2.97 Å"}, "lowest_mixture_of_other_formulas": [{"formula": "Ca2UAs3", "space_group": "Fddd", "share_of_atoms": 0.5, "formation_energy_eV_per_atom": -1.314, "structure_is_from": "Alexandria"}, {"formula": "PmAs", "space_group": "Fm-3m", "share_of_atoms": 0.333, "formation_energy_eV_per_atom": -1.811, "structure_is_by_analogy": true}, {"formula": "CaAs", "space_group": "P-62m", "share_of_atoms": 0.167, "formation_energy_eV_per_atom": -1.292, "structure_is_from": "the Materials Project"}], "energy_above_that_mixture_meV_per_atom": 40}, "notes_on_the_results": {"notes": ["With a gap as narrow as this crystal's, r²SCAN+rVV10 can put the wrong valley lowest, as it does in Ge.", "Through its 6 As, each Ca shares edges with 6 Ca, 4 Pm and 2 U, and corners with 4 Pm and 2 U. Through its 6 As, Pm shares edges with 6 Ca, 3 Pm and 3 U, and corners with 6 Ca. Through its 6 As, U shares edges with 6 Ca and 6 Pm, and corners with 6 Ca.", "The formation energy is relative to fcc Ca, double hcp Pm, α-U and grey As.", "Promethium and uranium have no stable isotopes, so this crystal is radioactive.", "No moments survive from a start with parallel spins.", "The band gap is direct, at the zone-boundary point k = (0, 1, 0.5). The conduction bands are as low at a point near k = (0.66, 0.01, −0.37), to within 0.01 eV. Here k is in the reciprocal axes of the conventional cell.", "In VASP's r²SCAN, the gap with spin–orbit coupling is 0.51 eV, against 0.62 eV without it. Spin–orbit coupling changes the gap by at most a third, and on average narrows the direct gaps by under a third of the least one, so the bands are taken not to be inverted by it. Its band edges weren't searched for again with spin–orbit coupling, so its gap with that may be too wide.", "At its size, the gap in r²SCAN+rVV10 is typically 20 to 40% too narrow, by our tests, and can be under half the real one."]}, "run_times": {"relaxation_and_ground_state": ["The learned potential PET-OMat, first guess at the structure, which DFT may not use (12 atoms): 6 s on 4 vCPUs (AMD EPYC).", "Our DFT code, r²SCAN+rVV10 single point (12 atoms, 36 k-points, spin-polarised): 42 s on 4 vCPUs (Intel Xeon).", "Our DFT code, r²SCAN+rVV10 single point, 2 runs (12 atoms): 16 s (5×5×5 k-mesh) and 29 s (192 k-points) on 16 vCPUs (Intel Xeon).", "Our DFT code, r²SCAN+rVV10 relaxation (12 atoms, 4×4×4 k-mesh, 4 steps): 58 s on 16 vCPUs (Intel Xeon).", "Our DFT code, r²SCAN+rVV10 single point with band energies, 3 runs (12 atoms, 80 k-points): from 6 s (bands at 20 k-points) to 36 s (bands at 152 k-points) on 16 vCPUs, summing to 58 s."]}}